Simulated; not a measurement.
{"formula": "Ag(BF4)F", "space_group": "P4/n", "property": "magnetic ground state among collinear orders", "method": {"name": "r²SCAN", "program": "dft", "known_error": "On insulators without a U in our tests, it told rightly whether a magnet has a net moment or is an antiferromagnet in 124 of 135, missed measured ordered moments by 0.4 μB on average, and gave an order to 9 of 22 that really have none."}, "notes": ["The moments are spins alone, and a site's is that within a sphere whose radius is about 0.4 of its atom's shortest bond."], "caution": "Some of these results are doubtful; see the notes after them.", "values": {"magnetic_order": "antiferromagnetic", "kind_of_order_is_decided_in_this_method": true, "net_moment_μB_per_formula_unit": 0.0, "site_moments_μB": {"Ag": [0.39, -0.39]}, "list_of_orders": [{"order": "the ground state's order (spins opposed in all of the Ag–Ag pairs at 4.03 Å, half at 4.91 Å and half at 6.62 Å)", "energy_meV_per_magnetic_atom": -66}, {"order": "spins opposed in all of the Ag–Ag pairs at 4.03 Å, half at 4.91 Å and all at 6.62 Å", "energy_meV_per_magnetic_atom": -64}, {"order": "spins opposed in all of the Ag–Ag pairs at 4.03 Å, none at 4.91 Å and none at 6.62 Å", "energy_meV_per_magnetic_atom": -64}, {"order": "spins opposed in all of the Ag–Ag pairs at 4.03 Å, all at 4.91 Å and none at 6.62 Å", "energy_meV_per_magnetic_atom": -64}, {"order": "no moments", "energy_meV_per_magnetic_atom": 0}]}, "structure": {"origin_choice": 2, "cell": {"a": 6.624, "c": 4.031}, "sites": [["Ag", "2c", 0.25, 0.25, 0.1817], ["B", "2a", 0.25, 0.75, 0], ["F", "2c", 0.25, 0.25, 0.6818], ["F", "8g", 0.0943, 0.6729, 0.801]], "relaxed_in": "r²SCAN", "starting_structure": "a measured one from the Crystallography Open Database"}, "ground_state": {"method": "r²SCAN", "program": "dft", "energy_above_hull_meV_per_atom": 0}, "notes_on_the_results": {"notes": ["By their coarse meshes of k-points, the list's energies can be several meV off.", "Spins are opposed in all of the Ag–Ag pairs at 4.03 Å and in half at 4.91 Å. The spins form alternating (101) layers, 3.4 Å apart. The pairs that F bridges at over 140° are Ag–F–Ag at 4.03 Å (180°), all opposed.", "This is the lowest state found from nine collinear starts. The list's distances and energies, per Ag, are from rougher runs with fewer k-points, on the structure relaxed from parallel spins. With the full k-points, and relaxed only where that promised a gain, this state lies 35 meV per Ag below the state without moments. The list leaves out further states, from −19.8 up. In the list, the state at 0 is a metal.", "Without a U, the gap in r²SCAN of a compound with moments on an open d shell can be several times too narrow."]}}